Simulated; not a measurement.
{"material": "Ccce AuSn₄(010) on Cmcm NbB(010)", "family": "joints between two conductors", "design": {"substrate": "NbB", "film": "AuSn4", "fit": 1}, "method": "One abrupt interface between two stoichiometric slabs in vacuum, at 0 K, with the film strained to the substrate. Indices are on the axes of each space group's standard setting. Each crystal was relaxed beforehand in r²SCAN+rVV10 in VASP. The learned potential PET-MAD ranked its faces and endings, and with D3 chose the arrangement, and but for magnetic metals and some other magnets set the film's thinning and inner displacements and each slab's far face, which DFT holds as they are. r²SCAN+rVV10 in our DFT code (PAW, 480 eV, dipole correction) relaxed up to 6 Å on each side of the interface, and the same atoms of each slab alone, for up to three pairs of endings. The values are those of the pair with the highest work of separation less the cost of its two cuts, which is the potential's less what the bare slabs gain in DFT.", "check_against_measurements": {"summary": "The works were compared with published values for 30 pairs. The 6 pairs of solid elements, whose values rest on estimated surface energies, were 0.27 J/m² off (root mean square), but the 24 of a metal on a carbide, nitride or boride, mostly measured as liquid drops and then raised by 28% (the median by which the solid metals' calculated surface energies exceed their liquids' measured surface tensions), were 1.3 J/m² too high on average, and their differences hardly beat predicting none (1.15 against 1.26 J/m²). The work functions of 41 faces, nearly all of elements, were 0.31 eV off, and 0.11 eV too low on average. Works between other compounds, and the distance, are unchecked. About a fifth of the library was added after this comparison: most of its magnets, ordered alloys and semimetals, every crystal of over 24 atoms, and those with Pr, Nd or a noble gas.", "properties": {"work of separation": {"bar": "missed, with an error in a change of 1.18 J/m², against a bar of 0.45 and 1.44 for predicting no change", "least_change_taken_as_resolved": "1.45 J/m²"}, "contact potential": {"bar": "missed, with an error in a change of 0.41 eV, against a bar of 0.30 and 0.82 for predicting no change", "least_change_taken_as_resolved": "0.45 eV"}}}, "warnings": ["Nothing tests how far the two crystals would react in time, or whether this interface could be grown. Other faces, endings or oxygen contents can give very different values."], "caution": "Some of these results are doubtful; see the notes after them.", "substrate": {"formula": "NbB", "space_group": "Cmcm", "lattice_lengths_A": [3.292, 8.725, 3.164], "face": "(010)", "cells_in_the_ending": 1, "outer_planes_before_relaxing": "Nb, B at 0.8 Å, B at 1.8 Å, Nb at 2.5 Å", "on_the_relaxed_bare_face": "each element's outermost atom lies at a depth of 0.0 Å for Nb and 0.8 Å for B", "bare_work_function_eV": 4.11}, "film": {"formula": "AuSn4", "space_group": "Ccce", "lattice_lengths_A": [6.533, 11.803, 6.516], "face": "(010)", "cells_in_the_ending": 1, "outer_planes_before_relaxing": "Au, Sn₄ at 1.5 Å (the cut goes through a plane of Au₂, and leaves it partly filled, with Au)", "on_the_relaxed_bare_face": "each element's outermost atom lies at a depth of 0.0 Å for Au and 0.5 Å for Sn", "note": "The lattice lengths are the unstrained crystal's, and the bare levels the strained film's.", "bare_work_function_eV": 4.28}, "fit": "1 cell of AuSn₄(010) on 4 of NbB(010), with [001] along [001], in 41.7 Å² and 68 atoms; the film is strained by +0.8% and −2.9% in the plane and +1.7% along its normal", "values": {"work_of_separation_J_per_m2": 2.88, "shortest_distance_across_A": 2.78, "contact_potential_eV": 0.18}, "standard_errors": {}, "definitions": {"work_of_separation_J_per_m2": "The energy to part the interface into two relaxed slabs, with the film still strained.", "shortest_distance_across_A": "The shortest distance between an atom of the substrate and one of the film.", "contact_potential_eV": "The film's work function less the substrate's, on the bare faces that join."}, "search": ["the learned potential PET-MAD, with D3's dispersion, relaxed 32 placings, and has a work of separation of 2.86 J/m² for this one", "NbB ends, before relaxing and in one cell of its face, in Nb, B at 0.8 Å, B at 1.8 Å, Nb at 2.5 Å", "AuSn₄ ends, before relaxing and in one cell of its face, in Au, Sn₄ at 1.5 Å (the cut goes through a plane of Au₂, and leaves it partly filled, with Au)"], "other_endings": [], "bonding": "shortest distance across 2.78 Å (Sn–B, the film's atom first); contacts within 1.17 times their covalent radii and 0.7 Å of both atoms' shortest: Sn–Nb 24.0 per nm² at 2.79–3.30 Å, Au–Nb 4.8 per nm² at 2.81–3.49 Å", "structure": {"cell_A": [[6.328, 0.0, 0.0], [0.0, 6.584, 0.0], [0.0, 0.0, 36.0]], "symbols": "Nb B B Nb Nb B B Nb Nb B B Nb Nb B B Nb Nb B B Nb Nb B B Nb Nb B B Nb Nb B B Nb Nb B B Nb Nb B B Nb Nb B B Nb Nb B B Nb Au Sn Sn Sn Sn Sn Sn Sn Sn Au Au Sn Sn Sn Sn Sn Sn Sn Sn Au", "substrate_atoms": 48, "positions_from_the_learned_potential_A": [[0.79, 6.58, 6.52], [2.37, 1.64, 7.25], [0.79, 1.64, 8.24], [2.37, 6.58, 9.0], [0.79, 1.65, 10.81], [2.37, 3.29, 11.57], [0.79, 0.0, 12.59], [2.38, 1.64, 13.34], [0.8, 0.0, 15.18], [2.37, 1.65, 15.95], [0.8, 1.65, 16.89], [2.39, 3.32, 17.72], [0.79, 3.29, 6.52], [2.37, 4.93, 7.25], [0.79, 4.94, 8.24], [2.37, 3.29, 9.0], [0.79, 4.94, 10.81], [2.37, 6.58, 11.57], [0.79, 3.29, 12.59], [2.37, 4.94, 13.34], [0.79, 3.29, 15.17], [2.37, 4.95, 15.94], [0.79, 4.93, 16.88], [2.4, 0.01, 17.73], [3.95, 6.58, 6.52], [5.53, 1.64, 7.25], [3.95, 1.64, 8.24], [5.54, 6.58, 9.0], [3.96, 1.65, 10.81], [5.54, 3.29, 11.57], [3.96, 0.0, 12.59], [5.54, 1.65, 13.34], [3.96, 0.0, 15.17], [5.54, 1.64, 15.95], [3.96, 1.65, 16.87], [5.5, 3.29, 17.72], [3.95, 3.29, 6.52], [5.53, 4.93, 7.25], [3.95, 4.94, 8.24], [5.54, 3.29, 9.0], [3.96, 4.94, 10.81], [5.54, 6.58, 11.57], [3.96, 3.29, 12.59], [5.54, 4.94, 13.34], [3.96, 3.29, 15.17], [5.54, 4.93, 15.94], [3.96, 4.94, 16.89], [5.56, 6.56, 17.73], [0.16, 0.1, 29.48], [4.7, 1.93, 28.95], [1.95, 4.85, 28.96], [4.77, 4.77, 29.0], [1.88, 2.02, 29.01], [5.45, 1.2, 26.15], [1.19, 5.58, 26.16], [4.37, 4.5, 26.11], [2.27, 2.29, 26.11], [0.15, 3.39, 24.56], [3.32, 0.1, 24.56], [5.48, 5.61, 23.01], [1.1, 1.31, 22.72], [4.34, 2.18, 22.94], [2.33, 4.5, 23.07], [5.55, 4.53, 20.26], [0.8, 1.71, 19.65], [4.21, 0.49, 20.15], [1.95, 5.26, 20.23], [3.35, 2.96, 20.35]], "relaxed_positions_A": [[0.79, 6.58, 6.52], [2.37, 1.64, 7.25], [0.79, 1.64, 8.24], [2.37, 6.58, 9.0], [0.79, 1.65, 10.81], [2.37, 3.29, 11.57], [0.79, 0.0, 12.59], [2.37, 1.65, 13.34], [0.79, 0.0, 15.19], [2.37, 1.66, 15.97], [0.79, 1.65, 16.88], [2.36, 3.33, 17.75], [0.79, 3.29, 6.52], [2.37, 4.93, 7.25], [0.79, 4.94, 8.24], [2.37, 3.29, 9.0], [0.79, 4.94, 10.81], [2.37, 6.58, 11.57], [0.79, 3.29, 12.59], [2.37, 4.94, 13.34], [0.79, 3.3, 15.19], [2.37, 4.95, 15.97], [0.79, 4.93, 16.91], [2.39, 0.02, 17.75], [3.95, 6.58, 6.52], [5.53, 1.64, 7.25], [3.95, 1.64, 8.24], [5.54, 6.58, 9.0], [3.96, 1.65, 10.81], [5.54, 3.29, 11.57], [3.96, 0.0, 12.59], [5.54, 1.65, 13.34], [3.96, 0.0, 15.19], [5.53, 1.65, 15.97], [3.95, 1.66, 16.9], [5.51, 3.29, 17.76], [3.95, 3.29, 6.52], [5.53, 4.93, 7.25], [3.95, 4.94, 8.24], [5.54, 3.29, 9.0], [3.96, 4.94, 10.81], [5.54, 6.58, 11.57], [3.96, 3.29, 12.59], [5.54, 4.94, 13.34], [3.95, 3.3, 15.19], [5.54, 4.93, 15.97], [3.95, 4.94, 16.91], [5.56, 6.56, 17.76], [0.27, -0.01, 29.46], [4.81, 1.82, 28.92], [2.06, 4.74, 28.94], [4.87, 4.65, 28.98], [1.99, 1.91, 28.98], [5.56, 1.09, 26.13], [1.3, 5.47, 26.13], [4.47, 4.39, 26.08], [2.38, 2.18, 26.09], [0.26, 3.28, 24.54], [3.43, -0.01, 24.54], [5.6, 5.52, 23.06], [1.22, 1.19, 22.71], [4.46, 2.06, 22.93], [2.43, 4.37, 23.06], [5.51, 4.57, 20.3], [0.81, 1.75, 19.66], [4.22, 0.62, 20.13], [1.9, 5.39, 20.28], [3.25, 3.06, 20.41]], "largest_force_eV_per_A": 0.033}, "notes_on_the_results": {"warnings": ["The joined cell has rearranged, moving an atom of Au in AuSn₄ by 1.9 Å, and another search could end elsewhere."]}, "run_times": ["structure search with the learned potential PET-MAD and D3 (68 atoms): 137 s on 16 vCPUs (AMD EPYC).", "r²SCAN+rVV10 relaxation of a slab in our DFT code, 3 runs (20 to 68 atoms): 34 to 276 s each on 16 vCPUs (AMD EPYC, Intel Xeon).", "r²SCAN+rVV10 single point of a slab in our DFT code, 3 runs (20 to 68 atoms): 24 to 131 s each on 16 vCPUs (AMD EPYC, Intel Xeon)."]}